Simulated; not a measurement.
{"formula": "CsKGeSe2S", "space_group": "C2/m", "property": "effective masses", "method": {"name": "r²SCAN+rVV10 without spin–orbit coupling or phonons, as the bare bands' conductivity masses, averaged over each edge's carriers at 300 K", "program": "The DFT code and BoltzTraP2 26.3.1", "known_error": "In our tests against HSE06 with spin–orbit coupling, r²SCAN's mean masses were 8% off for the electrons of 12 semiconductors and 13% off for the holes of nine, which were mostly too light."}, "notes": ["A carrier's mass is the harmonic mean over directions.", "The distance to the next band is the least at one k-point, among the states within 0.1 eV of the edge.", "Coordinates of k are in the reciprocal axes of the conventional cell.", "The remaining notes are on the crystal's structure and ground state.", "The gap in r²SCAN+rVV10 is typically 20 to 30% too narrow, by our tests."], "structure": {"cell": {"a": 13.666, "b": 7.073, "c": 9.981, "beta": 126.34}, "sites": [["Cs", "4i", 0.1988, 0, 0.8297], ["K", "4i", 0.4205, 0, 0.6305], ["Ge", "4i", 0.1287, 0, 0.1945], ["Se", "4g", 0, 0.2513, 0], ["Se", "4i", 0.1234, 0, 0.4199], ["S", "4i", 0.3063, 0, 0.246]], "relaxed_in": "r²SCAN+rVV10", "starting_structure": "a calculated one from the Open Quantum Materials Database"}, "values": {"electron_mass_mₑ": 0.98, "electron_masses_by_direction_mₑ": {"along b": 0.74, "at 19° from the normal to the ab plane": 0.75, "at 19° from a": 2.5}, "electron_density_of_states_mass_mₑ": 1.0, "effective_density_of_conduction_states_at_300_K_per_cm3": 2.7e+19, "conduction_bottom_at": "zone-boundary point k = (1, 0, −0.5)", "distance_to_the_next_conduction_band_eV": 0.79, "hole_mass_mₑ": 2.1, "hole_masses_by_direction_mₑ": {"along b": 1.0, "at 4° from the normal to the ab plane": 3.1, "at 4° from a": 8.3}, "hole_density_of_states_mass_mₑ": 2.7, "effective_density_of_valence_states_at_300_K_per_cm3": 1.1e+20, "valence_top_at": "zone-boundary point k = (1, 0, 0)", "distance_to_the_next_valence_band_eV": 0.11}, "ground_state": {"method": "r²SCAN+rVV10", "program": "dft", "energy_above_hull_meV_per_atom": 2, "magnetic_order": "none"}, "run_times": {"this_property": ["r²SCAN+rVV10 single point with band energies, 6 runs (12 atoms, 30 k-points): from 12 s (bands at 46 k-points) to 25 s (bands at 320 k-points) on 16 vCPUs, summing to 1.9 min.", "BoltzTraP2, band interpolation and Boltzmann transport (12 atoms, 6 bands, 622 irreducible k-points): 20 s on 4 vCPUs (Intel Xeon).", "Together these used 31 vCPU-minutes."]}}